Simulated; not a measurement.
{"formula": "CaYPtZn", "space_group": "Amm2", "property": "optical response and colour of a metal", "method": {"name": "r²SCAN", "program": "dft", "known_error": "In our tests on 21 metals, its reflectance near 633 nm missed the measured one by 4 percentage points in the median, but by 19 to 28 in copper, TiN and AuAl₂, and in an earlier test by 38 in VN."}, "notes": ["The spectrum is that of independent particles, without local fields or spin–orbit coupling. The free electrons' damping isn't calculated, but taken as 0.1 eV. The transitions between bands are smeared by 0.1 eV, and their lifetimes, which would smooth peaks and dips, are left out.", "A reflectance is a flat surface's at normal incidence, and the colour is that of its mirror reflection in daylight. They and ε are means over polarisations. The film is free-standing and has that mean ε, and the sunlight is AM1.5G. The sphere is far smaller than the wavelength, and a value for a range is a mean over photon energy. The dip is the lowest clear local minimum from 390 to 750 nm, and its place is only rough.", "The lowest plasmon is taken as the first energy at which ε₁ rises through zero with an ε₂ under 2, or under 5 if that zero is sharp. The strongest peak of energy loss can lie far higher. Over 8 eV ε₁ often grazes zero, so the plasmon can be many eV wide, and another zero could have counted. Its energy hasn't been tested against measurement."], "values": {"unscreened_plasma_energy_of_free_electrons_eV": 3.54, "least_unscreened_plasma_energy_over_polarisations_eV": 3.38, "polarisation_of_plasmon_and_onset": "none, as they are those of the mean ε", "lowest_plasmon_eV": 12.07, "interband_onset_eV": null, "reflectance_percent": {"450 nm": 50, "550 nm": 60, "633 nm": 65, "650 nm": 65}, "permittivity_at_633_nm": {"ε1": -8.6, "ε2": 14}, "dip_in_reflectance": {"wavelength_nm": 480, "reflectance_percent": 45}, "interband_ε2": {"0.5 eV": 71, "0.75 eV": 67, "1 eV": 50, "1.25 eV": 34, "1.5 eV": 19, "2 eV": 13, "3 eV": 7.1, "5 eV": 4.6}, "plasmonic_quality_−ε1/ε2_at_633_nm": 0.63, "colour_CIELAB": {"L*": 82, "a*": 4, "b*": 10, "C*": 10}, "sunlight_absorbed_by_an_opaque_piece_percent": 35, "daylight_through_a_10_nm_film_percent": 38, "width_of_hyperbolic_range_eV": 0.0, "absorption_of_a_small_sphere_in_water_um2_per_um3": {"400 to 700 nm": 29, "700 to 1350 nm": 4.8}, "mean_interband_ε2_from_800_to_2500_nm": 48}, "structure": {"cell": {"a": 4.182, "b": 3.962, "c": 11.268}, "sites": [["Ca", "2a", 0, 0, 0], ["Y", "2b", 0.5, 0, 0.2866], ["Pt", "2a", 0, 0, 0.7232], ["Zn", "2b", 0.5, 0, 0.5791]], "relaxed_in": "r²SCAN", "starting_structure": "a calculated one from the Alexandria database"}, "ground_state": {"method": "r²SCAN", "program": "dft", "energy_above_hull_meV_per_atom": 43, "magnetic_order": "none"}, "notes_on_the_results": {"notes": ["The free electrons' plasma energy is 3.54 eV (3.7 along a, 3.4 along b and 3.6 along c). The mean ε₁ first rises through zero at 0.39 eV, but with an ε₂ of 74 that is too damped to count as a plasmon. The lowest zero that is sharp, or has little loss, is the plasmon at 12.07 eV. By axis, the lowest plasmons are: none under 8 eV (a zero at 0.45 eV is too damped) along a, none under 8 eV (a zero at 0.36 eV is too damped) along b and 3.28 eV (a zero at 0.37 eV is too damped) along c.", "Up to 8 eV, the mean ε₂ of the transitions between bands has local peaks of 76 at 0.6 eV, 11 at 2.8 eV and 7.1 at 4.2 eV. It is already over 1 at 0.3 eV, the lowest energy that is looked at, so no onset is given. A clear window, in which it stays under 1 just above the plasmon, is looked for only where the plasmon lies under 5 eV.", "At 633 nm, by axis, ε is −13 + 16i along a, −3.6 + 17i along b and −9.1 + 7.7i along c. Depending on the polarisation, it reflects 70% along a, 55% along b and 69% along c, a contrast of 14 points by the unrounded values.", "The absorption of a small sphere of it in water has no strong, clear peak between 0.5 and 5 eV, but rises to 96 μm² per μm³ by 5 eV. The sphere's plasmon needs ε₁ near −3.5 and a small ε₂.", "From 3.29 eV to 4.35 eV, ε₁ is negative for one polarisation and positive for another, and that is the widest of several such stretches. But to count as hyperbolic it has to be larger in size than ε₂ in both, and no such range is 0.05 eV wide. Within that stretch it comes nearest at 3.60 eV, where ε is −2.9 + 6.5i along a, −1.7 + 6.3i along b and 2.3 + 3.5i along c."]}, "run_times": {"this_property": ["r²SCAN single point with independent-particle optics (4 atoms, 648 k-points, 324-point k-mesh for the optics, 69 bands, k·p interpolation between the k-points): 51 s on 4 vCPUs (AMD EPYC)."]}}